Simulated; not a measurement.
{"title": "On fluorinated monoclinic ZrO₂(-111), with 18.0 F per nm², one Zr atom takes 3 HCOO in exchange for the surface's halide", "sort": "ligand exchange", "process": "A model of a step in thermal atomic layer etching. Materials and reagents are varied systematically, so this pair needn't be a known or workable etch.", "surface": "fluorinated monoclinic ZrO₂(-111), with 18.0 F per nm². The reacting atom is one of the top Zr atoms, chosen for its bonds to F. As prepared it has 5 F and 3 O as neighbours, of which 1 F is terminal. But the starting surface here is a rebuilt form that a search found, 0.85 eV below the prepared one in r²SCAN+rVV10, in which the Zr atom has already come out onto the surface, 6.4 Å from its site, and has 6 F as neighbours. An O and an F have also traded sites 8 Å from that atom, which gives 0.2 eV of that gain.", "notation": "Each energy is that of its equation's right side less the left, so it's negative where energy is released. What isn't in square brackets is a gas.", "series": [{"series": "On fluorides and fluorinated surfaces, a metal atom takes 3 HCOO in exchange for the surface's halide", "what_changes": "the surface", "here": "fluorinated monoclinic ZrO₂(-111), with 18.0 F per nm²"}, {"series": "On fluorinated monoclinic ZrO₂(-111), with 18.0 F per nm², one Zr atom takes 3 of an anionic ligand in exchange for the surface's halide", "what_changes": "the ligand", "here": "HCOO"}, {"series": "On fluorinated monoclinic ZrO₂(-111), with 18.0 F per nm², one Zr atom takes one HCOO after another", "what_changes": "their number", "here": 3}], "method": {"slab": "The slab was cut from the bulk crystal, with 3 trilayers, of which the lowest is held. Some of the top layer's O were each exchanged for two F, at places that were sought with the learned potential PET-MAD and ranked in r²SCAN+rVV10. That layer is an oxyfluoride, with about a quarter of the F below the surface. Its back has the same ending, which is held too. For this record DFT relaxed all but the 48 held atoms of the slab's 132 (Zr₃₆O₄₈F₄₈), in a periodic cell of 11.97 by 12.18 Å at 114° (1.33 nm²) that is 30 Å high.", "dft": "Plane-wave PAW DFT in our DFT code, with a cutoff of 570 eV (around which the plane waves fade out), the Γ point alone, Gaussian smearing of 0.02 eV and a dipole correction. Each gas is one molecule in a box, at the same cutoff. Structures were converged on r²SCAN+rVV10's own forces, to 0.03 eV/Å unless a doubt says otherwise, by our optimiser, in which a learned potential only chooses the next point. Each energy is then a single point with a search for lower electronic states, magnetic ones included. The values in HSE06-D3(BJ), rev-vdW-DF2, RPBE and ωB97M-V are such single points on r²SCAN+rVV10's structures, and not those methods' own minima or saddles. RPBE has no dispersion term, so can put a state that dispersion binds, as it does a large adsorbed molecule, far too high.", "search": "Each changed surface was searched with the potential PET-MAD-S 1.6, learned from r²SCAN without spin, with D3(BJ) added, in 432 to 768 relaxations from random starts, short hot dynamics, ligands placed anew and hops of anions. Only forms in which every ligand is whole and bonded to the reacting atom, and no other metal atom has moved by over 1.6 Å, were counted. Those counts include a deeper search, from new starts and with more moves of anions, for the starting surface, the surface with 2 HCOO on its Zr atom and 2 F fewer, the surface with 3 HCOO on its Zr atom and 3 F fewer and the surface without its Zr atom and 4 F. The prepared surface stays the start unless DFT puts another form over 0.1 eV lower. For the surface with 3 HCOO on its Zr atom and 3 F fewer, DFT also relaxed a form that was found from another start, or on the matching slab of Hf. A further search began from a form of the state before that DFT had relaxed. The vacancy was also searched without the limit on moves, which found nothing over 0.1 eV below the given form. More starts were then made from these states' forms and their relatives' (with other ligands, or more or fewer, on this slab or a like one), and most were first relaxed and ranked with a second learned potential. Such a start led DFT to the given form of [the starting surface] and [the surface without its Zr atom and 4 F]. This record's counts and times leave out that ranking, and the starts that weren't kept. Molecules' shapes and spins were searched with the learned potential OrbMol-v2. DFT relaxed the lowest one or few of each, and its own lowest is given. A lower form may exist."}, "known_errors": ["This sort missed our check against the temperatures at which chlorosilanes and TiCl₄ begin to etch fluoride powders, which tests only an order. Over 17 cases, the energy of an atom's whole removal from one flat face in r²SCAN+rVV10 put 28 of 38 like pairs (74%) in the measured order, where the mark was 75% and chance gives 50%. Those cases rest on seven slabs, and no other ligand or sort of surface was tested.", "A search with twice the effort and another seed led DFT to a form of one of the changed surfaces over 0.1 eV lower in 11 of 46 repeated cases (by up to 1.33 eV). Those repeats were made without any deeper search. On halides, slabs with 1.5 to 2.1 times the atoms changed 12 cases' energies by 0.076 eV on average (2.1% of their mean size), and by at most 0.22. VASP, on the same structures and where it found the same total moments, changed 26 cases' energies by 0.035 eV on average (1.3% of their mean size), and by at most 0.18. A finer k-mesh changed 24 cases' energies by 0.007 eV on average (0.2% of their mean size), and by at most 0.08.", "With two or more ligands on the atom, one search alone can miss a far lower form. ", "Molecules and crystals passed our check of the changes between like cases, against measured or tabulated enthalpies, which include the vibrations that these energies lack. r²SCAN+rVV10's mean errors, with their shares of the enthalpies' mean size, were 0.17 eV (5%) for 19 sublimations of halides, 0.10 eV (9%) for 13 gaseous dimers and adducts, 0.31 eV (33%) for 9 gas reactions that each exchange two to four F for Cl (half of it from InF₃ alone) and 0.33 eV (35%) for 4 reactions that form gaseous acetylacetonates. In the first two groups its values mostly lie above the enthalpies. On r²SCAN+rVV10's structures the four shares were 4, 8, 50 and 52% in HSE06-D3(BJ); 11, 10, 39 and 46% in rev-vdW-DF2; 43, 42, 41 and 53% in RPBE; 4, 5, 35 and 24% in ωB97M-V.", "Energies are electronic ones, extrapolated to no smearing, with no zero-point, thermal or entropy terms and no spin–orbit coupling. They hold for this slab and coverage, and the slab's size wasn't varied for this case.", "These are differences between minima. No barrier was calculated, nor any decomposition of the ligands, and each gas is the one written molecule, though some would condense or form larger ones."], "doubts": ["Some of these results are doubtful; see the notes after them."], "values": [{"quantity": "energy to take up the last ligand from its acid", "definition": "[the surface with 2 HCOO on its Zr atom and 2 F fewer] + HCOOH → [the surface with 3 HCOO on its Zr atom and 3 F fewer] + HF", "eV": {"r²SCAN+rVV10": -0.23, "HSE06-D3(BJ)": -0.29, "rev-vdW-DF2": -0.25, "RPBE": -0.08, "ωB97M-V": -0.33}, "agreement": "The 4 methods with dispersion agree on the sign, and span 0.10 eV, or 43% of r²SCAN+rVV10's value. RPBE, without dispersion, has the same sign as r²SCAN+rVV10."}, {"quantity": "energy for the atom to leave with its ligands", "definition": "[the surface with 3 HCOO on its Zr atom and 3 F fewer] → [the surface without its Zr atom and 4 F] + ZrF(HCOO)₃", "eV": {"r²SCAN+rVV10": 4.0, "HSE06-D3(BJ)": 3.9, "rev-vdW-DF2": 3.2, "RPBE": 0.39, "ωB97M-V": 4.24}, "agreement": "The 4 methods with dispersion agree on the sign, and span 1.04 eV, or 26% of r²SCAN+rVV10's value. RPBE, without dispersion, has the same sign as r²SCAN+rVV10."}, {"quantity": "energy for the atom to leave as its plain halide", "definition": "[the starting surface] → [the surface without its Zr atom and 4 F] + ZrF₄", "eV": {"r²SCAN+rVV10": 2.66, "HSE06-D3(BJ)": 2.46, "rev-vdW-DF2": 2.09, "RPBE": 0.89, "ωB97M-V": 2.71}, "agreement": "The 4 methods with dispersion agree on the sign, and span 0.62 eV, or 23% of r²SCAN+rVV10's value. RPBE, without dispersion, has the same sign as r²SCAN+rVV10."}, {"quantity": "energy of the whole removal from this site", "definition": "[the starting surface] + 3 HCOOH → [the surface without its Zr atom and 4 F] + ZrF(HCOO)₃ + 3 HF", "eV": {"r²SCAN+rVV10": 3.15, "HSE06-D3(BJ)": 3.07, "rev-vdW-DF2": 2.82, "RPBE": 2.19, "ωB97M-V": 3.16}, "agreement": "The 4 methods with dispersion agree on the sign, and span 0.34 eV, or 11% of r²SCAN+rVV10's value. RPBE, without dispersion, has the same sign as r²SCAN+rVV10."}], "notes": ["With 2 HCOO, 2 of the surface's own O have changed site. That state's energy includes this, on which the methods can differ much.", "With 2 HCOO, the Zr atom has sunk back towards the slab, which undoes part of the rebuilding.", "With 3 HCOO, 1 of the surface's own O has changed site. That state's energy includes this, on which the methods can differ much.", "With 3 HCOO, the Zr atom has moved 5.7 Å from its place in the rebuilt surface."], "states": {"about": "All of these are r²SCAN+rVV10's, unless a key names another method. An atom's number is its place in the cell, and a bonded neighbour is any atom within about 1.3 times the sum of the covalent radii. A slab's gap and edges are those of the whole thin slab at its k-points, surface states and underside included, so they aren't the material's own. Where a molecule has no bound empty level, its LUMO is a state of its box. The dipole is the whole cell's, and is positive where its positive end is on top. Numbers differ from state to state. Positions are those of the reacting atom, its ligands and their bonded neighbours, or of the atoms around a vacancy, with the vacuum along +z.", "each": [{"state": "the starting surface", "formula": "Zr₃₆O₄₈F₄₈", "other_starts_relaxed_by_dft_lie_higher_by_eV": [0.19, 0.33, 0.33, 0.37, 0.37, 0.43, 0.43, 0.85], "bonded_neighbours_Å": {"Zr112": "F128 1.89, F131 1.89, F95 1.90, F124 2.22, F130 2.22, F127 2.24"}, "bonds_that_tie_it_to_the_surface_Å": {"Zr112": [2.22, 2.22, 2.24]}, "bader_charges_e": {"Zr112": 2.82}, "gap_eV": {"r²SCAN+rVV10": 4.6, "HSE06-D3(BJ)": 5.74}, "band_edges_from_the_vacuum_eV": {"r²SCAN+rVV10": {"highest_filled": -9.79, "lowest_empty": -5.18}, "HSE06-D3(BJ)": {"highest_filled": -10.65, "lowest_empty": -4.91}}, "dipole_e_Å": -0.2, "positions_Å": "F95 0.27 -3.77 18.82; Zr112 -0.48 -2.16 18.16; F124 -1.20 -0.70 16.65; F127 0.88 -2.41 16.40; F128 -1.99 -1.82 19.26; F130 -1.85 -3.40 16.92; F131 0.73 -0.84 18.77"}, {"state": "the surface with 2 HCOO on its Zr atom and 2 F fewer", "formula": "Zr₃₆C₂H₂O₅₂F₄₆", "other_starts_relaxed_by_dft_lie_higher_by_eV": [0.16, 0.26, 0.27, 1.17, 1.19, 1.26, 1.52], "bonded_neighbours_Å": {"Zr112": "F124 1.89, F118 2.15, F94 2.20, F95 2.23, O131 2.08, O137 2.17, O109 2.19"}, "bonds_that_tie_it_to_the_surface_Å": {"Zr112": [2.15, 2.19, 2.2, 2.23]}, "ligands'_bonds_to_metal_atoms_Å": ["HCOO: O131–Zr112 2.08, O133–Zr105 2.18", "HCOO: O135–Zr107 2.11, O137–Zr112 2.17"], "rise_from_its_starting_place_Å": -1.29, "bader_charges_e": {"Zr112": 2.82, "O131": -1.27, "O133": -1.26, "O135": -1.27, "O137": -1.24, "sum over the ligands": -1.29}, "gap_eV": {"r²SCAN+rVV10": 4.61, "HSE06-D3(BJ)": 5.75}, "dipole_e_Å": 0.4}, {"state": "the surface with 3 HCOO on its Zr atom and 3 F fewer", "formula": "Zr₃₆C₃H₃O₅₄F₄₅", "other_starts_relaxed_by_dft_lie_higher_by_eV": [0.26, 0.26, 0.4, 0.42, 0.44, 1.79, 1.8, 1.99, 1.99], "bonded_neighbours_Å": {"Zr111": "F101 1.91, F120 2.08, F117 2.12, O132 2.07, O136 2.08, O140 2.09"}, "bonds_that_tie_it_to_the_surface_Å": {"Zr111": [2.08, 2.12]}, "ligands'_bonds_to_metal_atoms_Å": ["HCOO: O130–Zr103 2.19, O132–Zr111 2.07", "HCOO: O134–Zr102 2.17, O136–Zr111 2.08", "HCOO: O138–Zr104 2.19, O140–Zr111 2.09"], "rise_from_its_starting_place_Å": -0.39, "bader_charges_e": {"Zr111": 2.83, "O130": -1.27, "O132": -1.27, "O134": -1.27, "O136": -1.27, "O138": -1.26, "O140": -1.26, "sum over the ligands": -1.99}, "gap_eV": {"r²SCAN+rVV10": 4.55, "HSE06-D3(BJ)": 5.7}, "band_edges_from_the_vacuum_eV": {"r²SCAN+rVV10": {"highest_filled": -8.15, "lowest_empty": -3.61}, "HSE06-D3(BJ)": {"highest_filled": -8.97, "lowest_empty": -3.28}}, "dipole_e_Å": 0.95, "positions_Å": "F101 1.12 4.09 19.53; Zr102 -1.84 -0.17 14.75; Zr103 4.61 3.35 14.67; Zr104 -1.28 7.03 14.74; Zr111 0.95 3.37 17.77; F117 0.69 2.52 15.85; F120 1.91 4.73 16.52; O130 4.70 3.28 16.86; C131 4.13 2.76 17.83; O132 2.87 2.62 17.95; H133 4.74 2.40 18.67; O134 -0.91 0.16 16.69; C135 -0.29 0.40 17.73; O136 0.00 1.56 18.17; H137 0.04 -0.45 18.35; O138 -0.74 6.89 16.86; C139 -0.68 6.00 17.73; O140 -0.58 4.76 17.49; H141 -0.70 6.32 18.78"}, {"state": "HCOOH", "formula": "CH₂O₂", "bonded_neighbours_Å": {"H1": "O2 0.97"}, "bader_charges_e": {"H1": 0.59, "O4": -1.21}}, {"state": "HF", "formula": "HF", "bonded_neighbours_Å": {"H1": "F2 0.92"}, "bader_charges_e": {"H1": 0.72, "F2": -0.72}}, {"state": "the surface without its Zr atom and 4 F", "formula": "Zr₃₅O₄₈F₄₄", "other_starts_relaxed_by_dft_lie_higher_by_eV": [0.06, 0.09, 0.1, 0.12, 0.15, 1.17, 1.21, 1.3, 1.33, 1.37], "bonded_neighbours_Å": {"F123": "Zr105 1.89", "F126": "Zr111 1.89", "F121": "Zr102 1.89", "Zr105": "F123 1.89, F99 2.23, O92 2.12, O109 2.15, O89 2.19, O86 2.23, O79 2.25", "F124": "Zr106 1.90", "Zr112": "F127 1.88, F117 2.12, F100 2.24, F114 2.41, O85 2.06, O109 2.15, O89 2.16", "Zr106": "F124 1.90, F119 2.19, O88 2.11, O108 2.13, O85 2.16, O91 2.25, O80 2.30"}, "gap_eV": {"r²SCAN+rVV10": 4.55, "HSE06-D3(BJ)": 5.69}, "dipole_e_Å": 0.01, "positions_Å": "Zr105 8.45 9.46 14.56; Zr106 14.61 13.20 14.60; Zr112 11.37 10.92 15.24; F121 5.50 10.90 16.69; F123 8.24 9.57 16.44; F124 14.81 12.93 16.47; F126 4.81 7.33 17.01"}, {"state": "ZrF(HCOO)₃", "formula": "ZrC₃H₃O₆F", "other_starts_relaxed_by_dft_lie_higher_by_eV": [0.06], "bonded_neighbours_Å": {"Zr1": "F2 1.89, O13 2.18, O5 2.18, O7 2.19, O3 2.24, O9 2.24, O11 2.24, C8 2.56, C4 2.56, C12 2.56"}, "bader_charges_e": {"Zr1": 2.72, "F2": -0.68, "O3": -1.23, "O5": -1.23, "O7": -1.22, "O9": -1.25, "O11": -1.23, "O13": -1.23}, "homo_lumo_gap_eV": {"r²SCAN+rVV10": 5.37, "HSE06-D3(BJ)": 6.74}, "positions_Å": "Zr1 8.99 8.61 8.34; F2 9.87 7.49 7.10; O3 8.38 6.92 9.68; C4 7.21 6.97 9.19; O5 6.94 7.85 8.32; H6 6.44 6.26 9.52; O7 10.56 8.71 9.86; C8 9.85 9.46 10.59; O9 8.70 9.81 10.22; H10 10.25 9.82 11.55; O11 10.07 10.46 7.68; C12 9.05 10.81 7.03; O13 8.01 10.08 7.06; H14 9.05 11.73 6.44"}, {"state": "ZrF₄", "formula": "ZrF₄", "bonded_neighbours_Å": {"Zr1": "F5 1.90, F3 1.90, F2 1.90, F4 1.90"}, "bader_charges_e": {"Zr1": 2.75, "F5": -0.69}}]}, "notes_on_the_results": {"doubts": ["In the surface with 2 HCOO on its Zr atom and 2 F fewer, 5 atoms that lay over 6 Å from the site have moved by over 0.9 Å, so its energy includes a wider rearrangement, and may depend on the cell.", "In the surface with 3 HCOO on its Zr atom and 3 F fewer, 3 atoms that lay over 6 Å from the site have moved by over 0.9 Å, so its energy includes a wider rearrangement, and may depend on the cell."]}, "run_times": ["r²SCAN+rVV10 relaxation in our DFT code, with the learned potential PET-MAD choosing the steps, 58 runs (127 to 141 atoms): 41 to 295 s each on 16 vCPUs (AMD EPYC, AMD EPYC 9755, Intel Xeon).", "r²SCAN+rVV10 single point in our DFT code, with a search for lower electronic states, 58 runs (127 to 141 atoms): 79 to 461 s each on 16 vCPUs (AMD EPYC, AMD EPYC 9755, Intel Xeon).", "search for low forms with the learned potential PET-MAD and D3(BJ), 15 runs (127 to 141 atoms): 1,317 to 6,893 s each on 16 vCPUs (AMD EPYC, Intel Xeon).", "search for low forms with the learned potential PET-MAD and D3(BJ), 2 runs (132 atoms): 2,909 to 4,368 s each on 32 vCPUs (AMD EPYC, Intel Xeon).", "rev-vdW-DF2 single point in our DFT code, with a search for lower electronic states, 5 runs (127 to 141 atoms): 73 to 159 s each on 16 vCPUs (AMD EPYC, AMD EPYC 9755, Intel Xeon).", "RPBE single point in our DFT code, with a search for lower electronic states, 5 runs (127 to 141 atoms): 48 to 87 s each on 16 vCPUs (AMD EPYC, AMD EPYC 9755).", "HSE06-D3(BJ) single point in our DFT code, with a search for lower electronic states, 4 runs (127 to 141 atoms): 18 to 24 s each on one H100.", "ωB97M-V single point in our DFT code, with a search for lower electronic states, 4 runs (127 to 141 atoms): 46 to 66 s each on one H100.", "HSE06-D3(BJ) single point in our DFT code, with a search for lower electronic states (138 atoms): 508 s on 16 vCPUs (Intel Xeon).", "ωB97M-V single point in our DFT code, with a search for lower electronic states (138 atoms): 4,273 s on 16 vCPUs (Intel Xeon).", "search for a molecule's low forms with the learned potential OrbMol-v2, 4 runs (2 to 14 atoms): 11 to 31 s each on 8 vCPUs (AMD EPYC, Intel Xeon).", "r²SCAN+rVV10 relaxation of a molecule in our DFT code, with the learned potential OrbMol-v2 choosing the steps, 5 runs (2 to 14 atoms): 12 to 46 s each on 16 vCPUs (AMD EPYC, Intel Xeon).", "r²SCAN+rVV10 single point of a molecule in our DFT code, with a search for lower electronic states, 3 runs (2 to 5 atoms): 32 to 44 s each on 8 vCPUs (AMD EPYC).", "rev-vdW-DF2 single point of a molecule in our DFT code, with a search for lower electronic states, 3 runs (2 to 5 atoms): 18 to 21 s each on 8 vCPUs (AMD EPYC).", "RPBE single point of a molecule in our DFT code, with a search for lower electronic states, 3 runs (2 to 5 atoms): 9 to 13 s each on 8 vCPUs (AMD EPYC).", "HSE06-D3(BJ) single point of a molecule in our DFT code, with a search for lower electronic states, 2 runs (2 to 5 atoms): 19 to 28 s each on 8 vCPUs (AMD EPYC).", "ωB97M-V single point of a molecule in our DFT code, with a search for lower electronic states, 2 runs (2 to 5 atoms): 66 to 72 s each on 8 vCPUs (AMD EPYC).", "r²SCAN+rVV10 single point of a molecule in our DFT code, with a search for lower electronic states, 2 runs (14 atoms): 77 to 153 s each on 16 vCPUs (AMD EPYC, Intel Xeon).", "rev-vdW-DF2 single point of a molecule in our DFT code, with a search for lower electronic states (14 atoms): 33 s on 16 vCPUs (Intel Xeon).", "RPBE single point of a molecule in our DFT code, with a search for lower electronic states (14 atoms): 18 s on 16 vCPUs (Intel Xeon).", "HSE06-D3(BJ) single point of a molecule in our DFT code, with a search for lower electronic states (14 atoms): 43 s on 16 vCPUs (AMD EPYC).", "ωB97M-V single point of a molecule in our DFT code, with a search for lower electronic states (14 atoms): 216 s on 16 vCPUs (Intel Xeon).", "HSE06-D3(BJ) single point of a molecule in our DFT code, with a search for lower electronic states (5 atoms): 12 s on one H200.", "ωB97M-V single point of a molecule in our DFT code, with a search for lower electronic states (5 atoms): 14 s on one H200."]}